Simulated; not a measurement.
{"formula": "Li2CuCl4", "space_group": "C2/m", "property": "band gap", "method": {"name": "HSE06, without phonons or spin–orbit coupling", "program": "dft", "known_error": "In our tests on 44 magnetic insulators of 3d metals, HSE06 missed the measured gap, mostly an edge of absorption, by 0.7 eV on average, and was usually too wide."}, "notes": ["Whether the gap is direct is judged in the zone of the magnetic cell, which is twice as large as the crystal's primitive cell and folds its bands.", "Excitations within a partly filled d shell can absorb light far below this gap.", "The remaining notes are on the crystal's structure and ground state.", "r²SCAN can choose the wrong magnetic order, or give one to a crystal that really has none."], "values": {"band_gap_eV": 2.98, "gap_type": "indirect", "least_direct_gap_eV": 3.07, "sizes_of_the_largest_moments_within_atomic_spheres_μB": {"Cu": 0.67}}, "structure": {"cell": {"a": 7.344, "b": 9.912, "c": 3.689, "beta": 93.83}, "sites": [["Li", "4e", 0.25, 0.25, 0], ["Cu", "2c", 0, 0, 0.5], ["Cl", "4h", 0, 0.2345, 0.5], ["Cl", "4i", 0.2387, 0, 0.9345]], "relaxed_in": "r²SCAN", "starting_structure": "a calculated one, made by putting other elements into a structure from the Materials Project or the Crystallography Open Database and relaxing it with the learned potential PET-OMat"}, "ground_state": {"method": "r²SCAN", "program": "dft", "energy_above_hull_meV_per_atom": 12, "band_gap_eV": 1.14, "magnetic_order": "antiferromagnetic"}, "run_times": {"this_property": ["HSE06 single point with band energies (14 atoms, 30 k-points, bands at 6 k-points, spin-polarised): 35 s on 16 vCPUs (Intel Xeon)."]}}